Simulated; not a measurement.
{"material": "amorphous SiO₂/largely crystalline HfO₂ with an oxide layer of Gd", "family": "dipole layers between amorphous silica and largely crystalline hafnia", "design": {"dopant": "Gd", "codopant": null, "share": 50}, "added_cations_1e14_per_cm2": {"Gd": 7.26}, "method": "Learned potentials made this structure. NEP89 quenched the two films, and PET-MAD relaxed them, and then, with every mass set to 25 u, melted the middle of the stack at 5000 K, held it at 3200 K for 4.5 ps, cooled it to 1400 K in 9 ps and then to 100 K, and relaxed it. r²SCAN in VASP at 420 eV (PAW, Γ point, dipole correction) then relaxed it for up to 12 steps, towards 0.12 eV/Å. Atoms tagged 0 stayed where the potentials put them, and those tagged 2 moved as one body. A threshold shift is the vacuum step of a blank, which is the same stack with a layer of HfO₂, less this stack's. The learned potential is poor for open 4f shells, so it melted Y in place of Gd, and only the DFT relaxation tells the two apart. There Gd is trivalent, with its 4f electrons held in the core, so their levels are left out of the gap. Our DFT code has no PAW file of Eu, Gd or Yb with 4f in the core, so VASP calculated these cells. The undoped ones are our DFT code's.", "check_against_measurements": "This method missed its check: for six elements, differences between mean shifts were 0.32 V off, where 0.25 was allowed and predicting no change gives 0.44. That supports a large change's direction, and not its size. The other quantities are unchecked. Measured with Gd alone, in other stacks: about −0.35 V from a cap of unknown dose, though +0.11 V without the gate's silicon overlayer (Caraveo-Frescas et al., Applied Physics Letters, 2012).", "limits": "There is no silicon channel, gate metal or fixed charge, and the layer was put at the interface by hand. The potentials have no explicit long-range electrostatics. PET-MAD's energies favour large dipoles more than r²SCAN's do, so it probably exaggerates differences between layers. The slab's free faces can set its gap. The melt's height is fixed by an assumed volume for each oxide, which the added thickness mostly repeats.", "note": "This is one small glass. Its step scatters from glass to glass by 0.6 to 1.2 V, depending on the layer, so only the mean of many is a prediction. A state's shares are of its weight inside VASP's PAW spheres, and another division would give other shares.", "zero_of_the_shifts": "The blank only adds HfO₂ to HfO₂, which should shift nothing, yet its vacuum step lies 0.26 ± 0.05 V from that of the stack with no layer, for an unknown cause. So the zero of these shifts is unsure by about that much, and those from the blank were mostly more negative than the measured ones.", "threshold_shift_of_all_cells_V": {"mean": -0.396, "standard_error": 0.07, "cells": 127, "mean_from_the_stack_with_no_layer": -0.132}, "r2SCAN": {"vacuum_step_hafnia_less_silica_eV": -1.341, "slab_gap_eV": 4.052, "highest_filled_state_shares": {"O": 0.93, "Si": 0.0, "Hf": 0.05, "Gd": 0.02}, "lowest_empty_state_shares": {"O": 0.15, "Si": 0.0, "Hf": 0.85, "Gd": 0.0}, "threshold_shift_V": 0.052, "largest_force_left_eV_per_angstrom": 0.095, "dopants": {"Gd": {"effective_coordination_number": 5.29, "oxygen_bond_angstrom": 2.307, "share_of_its_oxygens_on_Si": 0.45, "share_of_its_oxygens_on_Hf": 0.59}}, "Si_O_Si_bridges": 41, "oxygens_on_one_Si": 14, "O_O_bonds": 0}, "structure_from_the_learned_potentials": {"cell_angstrom": [10.5, 10.5, 29.0], "elements": "O O O Si O Si Si Si Si O O O Si O O Si O O Si O Si O O Si O Si O Si O Si O O O O O Si O O Si O Si O O O O O O Si O O O O O O O Si O Si Si Si Si O Si O O O O O Si O O O O Hf O Hf Hf O O O O O O O O O Hf Hf O O O Hf O Hf O O O O Hf O Hf O O O Hf O Hf Hf O O O O Hf Hf Hf O Hf Hf O Hf O O O Hf Hf Hf O O O Hf O Hf O O O O O O O O Hf O O O Gd Gd O O O Gd O Gd O O Gd Gd Gd O O O O O O Gd", "tags": "10100111100101111100001100001000111111010101001000010001111010110101010022122122122221112121112222212211211121221221111211112212122111212111122211111111111111111111", "positions_angstrom": [[3.266, 5.597, 9.714], [8.64, 5.703, 7.408], [2.427, 9.916, 9.049], [5.654, 4.928, 6.598], [6.681, 10.021, 8.708], [6.067, 0.98, 9.007], [2.691, 5.92, 15.764], [4.355, 6.572, 10.463], [1.867, 4.98, 9.118], [6.353, 4.644, 8.045], [8.553, 8.902, 7.29], [9.688, 2.371, 14.056], [1.719, 0.686, 8.389], [3.655, 6.224, 14.475], [7.933, 6.731, 11.882], [8.216, 0.663, 10.823], [4.812, 0.918, 10.011], [9.116, 1.772, 11.631], [2.967, 1.622, 5.82], [2.766, 3.223, 5.509], [8.082, 9.222, 8.787], [2.188, 3.916, 7.878], [7.853, 7.755, 9.498], [10.285, 1.563, 12.807], [8.873, 7.211, 5.261], [7.969, 4.474, 8.255], [9.904, 9.843, 5.249], [2.728, 4.519, 6.463], [5.13, 8.44, 13.792], [0.227, 0.651, 5.79], [0.451, 7.987, 6.63], [4.494, 1.259, 5.326], [5.889, 6.117, 10.311], [9.009, 10.144, 9.789], [8.187, 5.008, 9.79], [2.712, 8.336, 9.253], [1.284, 1.546, 9.697], [5.489, 2.125, 12.381], [8.563, 2.838, 5.867], [1.105, 2.292, 12.214], [8.208, 5.837, 5.837], [7.28, 1.652, 9.89], [2.876, 1.287, 7.414], [3.311, 2.735, 10.974], [8.455, 3.114, 7.481], [5.592, 3.574, 5.733], [2.019, 7.351, 16.208], [9.53, 8.482, 6.076], [0.432, 0.506, 7.406], [6.58, 5.996, 5.79], [1.726, 0.815, 5.128], [1.674, 8.003, 10.429], [4.114, 5.325, 6.724], [0.811, 6.047, 8.417], [7.326, 1.817, 5.452], [8.273, 6.049, 13.348], [3.496, 0.413, 12.321], [1.719, 2.692, 10.784], [4.33, 1.542, 11.462], [1.43, 6.865, 7.165], [3.849, 7.467, 13.43], [1.761, 5.754, 6.014], [7.481, 6.415, 10.338], [1.158, 4.121, 10.28], [8.563, 4.352, 5.181], [1.36, 4.958, 15.639], [5.712, 1.647, 7.565], [4.222, 8.061, 9.808], [5.797, 2.002, 5.994], [9.796, 6.288, 13.746], [2.737, 7.598, 7.795], [9.898, 2.016, 5.486], [8.21, 3.003, 22.059], [9.683, 10.002, 23.443], [4.531, 4.93, 19.731], [9.685, 3.002, 23.443], [1.846, 8.252, 22.34], [6.812, 8.298, 20.151], [0.479, 4.75, 23.811], [2.959, 6.502, 22.056], [9.647, 6.474, 18.037], [5.68, 6.504, 21.862], [8.538, 1.254, 23.872], [3.287, 4.752, 23.87], [8.208, 6.506, 22.06], [4.446, 1.449, 16.289], [5.718, 3.083, 19.667], [2.769, 8.388, 17.978], [0.478, 8.253, 23.814], [1.221, 9.721, 17.974], [5.679, 10.003, 21.862], [5.52, 9.946, 19.595], [4.031, 2.624, 18.713], [0.38, 6.534, 19.727], [0.432, 3.002, 21.855], [5.727, 1.252, 23.819], [2.961, 3.003, 22.055], [8.538, 8.255, 23.872], [4.433, 3.001, 23.446], [6.426, 0.185, 14.85], [7.096, 1.254, 22.347], [3.286, 1.253, 23.869], [1.711, 8.314, 20.166], [1.161, 1.231, 16.273], [7.098, 4.754, 22.346], [6.529, 2.939, 15.274], [5.771, 6.514, 19.674], [0.333, 9.843, 19.808], [0.43, 10.001, 21.857], [7.025, 4.738, 20.16], [0.43, 6.503, 21.857], [8.539, 4.755, 23.871], [10.09, 10.493, 16.72], [7.094, 8.254, 22.349], [1.848, 4.751, 22.34], [1.173, 1.24, 20.142], [2.995, 4.56, 18.522], [2.954, 1.125, 17.53], [8.756, 4.792, 16.302], [4.43, 10.002, 23.446], [9.648, 8.175, 19.944], [6.797, 3.212, 17.955], [1.722, 4.621, 20.219], [8.409, 4.708, 18.421], [1.847, 1.253, 22.34], [9.684, 6.503, 23.443], [6.525, 10.143, 17.898], [5.728, 4.752, 23.816], [1.67, 3.103, 18.006], [4.431, 6.501, 23.446], [5.682, 3.002, 21.862], [6.624, 1.388, 16.565], [2.64, 8.538, 13.503], [9.585, 3.034, 18.197], [3.286, 8.252, 23.868], [4.524, 7.918, 18.959], [0.478, 1.254, 23.811], [6.415, 1.238, 20.177], [7.589, 4.59, 13.496], [9.325, 10.358, 18.554], [0.425, 3.092, 19.681], [2.958, 10.003, 22.056], [8.207, 10.004, 22.059], [5.726, 8.252, 23.821], [6.674, 5.016, 15.658], [8.22, 8.355, 18.277], [4.04, 6.686, 12.036], [3.355, 9.662, 16.505], [8.647, 1.266, 16.274], [10.258, 6.67, 15.811], [9.329, 8.728, 16.19], [4.156, 10.355, 14.605], [7.404, 6.903, 14.492], [2.012, 6.417, 18.5], [1.73, 9.595, 11.891], [10.438, 3.154, 16.064], [7.334, 2.413, 13.361], [3.672, 10.388, 18.994], [0.075, 10.494, 12.984], [9.719, 4.817, 19.984], [6.916, 6.305, 17.996], [3.792, 5.255, 16.786], [7.485, 10.361, 12.021], [7.224, 9.02, 13.729]]}, "structure_after_r2SCAN": {"cell_angstrom": [10.5, 10.5, 29.0], "elements": "O O O Si O Si Si Si Si O O O Si O O Si O O Si O Si O O Si O Si O Si O Si O O O O O Si O O Si O Si O O O O O O Si O O O O O O O Si O Si Si Si Si O Si O O O O O Si O O O O Hf O Hf Hf O O O O O O O O O Hf Hf O O O Hf O Hf O O O O Hf O Hf O O O Hf O Hf Hf O O O O Hf Hf Hf O Hf Hf O Hf O O O Hf Hf Hf O O O Hf O Hf O O O O O O O O Hf O O O Gd Gd O O O Gd O Gd O O Gd Gd Gd O O O O O O Gd", "tags": "10100111100101111100001100001000111111010101001000010001111010110101010022122122122221112121112222212211211121221221111211112212122111212111122211111111111111111111", "positions_angstrom": [[3.287, 5.579, 9.659], [8.64, 5.703, 7.408], [2.348, 9.892, 9.078], [5.654, 4.928, 6.598], [6.681, 10.021, 8.708], [6.047, 0.973, 8.998], [2.698, 5.798, 15.562], [4.374, 6.554, 10.39], [1.864, 4.979, 9.116], [6.353, 4.644, 8.045], [8.553, 8.902, 7.29], [9.588, 2.375, 13.922], [1.719, 0.686, 8.389], [3.814, 6.139, 14.393], [7.868, 6.737, 11.855], [8.244, 0.67, 10.776], [4.771, 0.878, 9.964], [9.212, 1.773, 11.467], [2.967, 1.622, 5.82], [2.766, 3.223, 5.509], [8.082, 9.222, 8.787], [2.188, 3.916, 7.878], [7.886, 7.763, 9.493], [10.26, 1.555, 12.732], [8.873, 7.211, 5.261], [7.969, 4.474, 8.255], [9.904, 9.843, 5.249], [2.728, 4.519, 6.463], [5.239, 8.38, 13.68], [0.227, 0.651, 5.79], [0.451, 7.987, 6.63], [4.494, 1.259, 5.326], [5.904, 6.132, 10.183], [9.029, 10.149, 9.75], [8.201, 5.004, 9.786], [2.692, 8.319, 9.248], [1.273, 1.578, 9.666], [5.269, 1.809, 12.522], [8.563, 2.838, 5.867], [1.118, 2.266, 12.216], [8.208, 5.837, 5.837], [7.237, 1.654, 9.909], [2.876, 1.287, 7.414], [3.303, 2.714, 10.952], [8.455, 3.114, 7.481], [5.592, 3.574, 5.733], [2.034, 7.243, 15.952], [9.53, 8.482, 6.076], [0.432, 0.506, 7.406], [6.58, 5.996, 5.79], [1.726, 0.815, 5.128], [1.639, 7.878, 10.37], [4.114, 5.325, 6.724], [0.811, 6.047, 8.417], [7.326, 1.817, 5.452], [8.164, 5.882, 13.24], [3.282, 0.286, 12.123], [1.704, 2.692, 10.779], [4.206, 1.424, 11.4], [1.43, 6.865, 7.165], [3.966, 7.398, 13.344], [1.761, 5.754, 6.014], [7.486, 6.417, 10.299], [1.167, 4.138, 10.298], [8.563, 4.352, 5.181], [1.366, 4.86, 15.399], [5.712, 1.647, 7.565], [4.198, 8.073, 9.814], [5.797, 2.002, 5.994], [9.727, 5.941, 13.554], [2.737, 7.598, 7.795], [9.898, 2.016, 5.486], [8.043, 2.878, 21.782], [9.517, 9.877, 23.166], [4.38, 4.813, 19.498], [9.519, 2.877, 23.166], [1.68, 8.127, 22.063], [6.654, 8.168, 19.895], [0.313, 4.625, 23.534], [2.793, 6.377, 21.778], [9.497, 6.407, 17.79], [5.514, 6.379, 21.584], [8.372, 1.128, 23.595], [3.12, 4.627, 23.592], [8.041, 6.38, 21.782], [4.416, 1.374, 16.115], [5.543, 2.974, 19.441], [2.674, 8.29, 17.67], [0.312, 8.128, 23.537], [1.015, 9.429, 17.667], [5.513, 9.878, 21.585], [5.363, 9.81, 19.35], [3.859, 2.518, 18.496], [0.241, 6.442, 19.458], [0.266, 2.876, 21.578], [5.561, 1.127, 23.541], [2.795, 2.878, 21.778], [8.372, 8.13, 23.595], [4.267, 2.876, 23.168], [6.435, 0.149, 14.73], [6.93, 1.129, 22.07], [3.119, 1.128, 23.592], [1.568, 8.187, 19.923], [1.087, 1.098, 16.092], [6.932, 4.628, 22.068], [6.436, 2.867, 15.165], [5.607, 6.389, 19.416], [0.212, 9.711, 19.521], [0.264, 9.876, 21.579], [6.869, 4.626, 19.918], [0.264, 6.378, 21.58], [8.373, 4.63, 23.594], [10.006, 10.367, 16.422], [6.928, 8.129, 22.072], [1.682, 4.626, 22.063], [1.03, 1.11, 19.861], [2.837, 4.449, 18.307], [2.888, 1.012, 17.273], [8.623, 4.662, 16.135], [4.264, 9.877, 23.169], [9.507, 8.078, 19.71], [6.668, 3.075, 17.782], [1.579, 4.507, 19.976], [8.265, 4.584, 18.197], [1.681, 1.128, 22.062], [9.517, 6.378, 23.166], [6.396, 10.028, 17.686], [5.561, 4.627, 23.539], [1.489, 3.046, 17.767], [4.264, 6.376, 23.169], [5.516, 2.877, 21.584], [6.57, 1.326, 16.431], [2.719, 8.426, 13.403], [9.398, 2.886, 18.033], [3.119, 8.127, 23.59], [4.409, 7.796, 18.663], [0.312, 1.128, 23.534], [6.225, 1.114, 19.916], [7.324, 4.51, 13.294], [9.225, 10.226, 18.25], [0.28, 2.973, 19.436], [2.792, 9.878, 21.779], [8.041, 9.878, 21.782], [5.56, 8.127, 23.544], [6.393, 4.982, 15.524], [8.065, 8.252, 18.034], [4.111, 6.585, 11.969], [3.236, 9.632, 16.257], [8.586, 1.179, 16.062], [10.156, 6.538, 15.584], [9.148, 8.694, 15.714], [4.194, 10.352, 14.337], [7.45, 6.764, 14.462], [1.862, 6.295, 18.23], [1.577, 9.43, 11.878], [10.342, 3.079, 15.914], [7.239, 2.279, 13.274], [3.515, 10.246, 18.742], [-0.025, 10.479, 13.012], [9.597, 4.732, 19.714], [6.743, 6.147, 17.748], [3.759, 5.106, 16.619], [7.559, 10.408, 12.024], [7.426, 8.966, 13.775]]}, "run_times": ["melt and quench of 2 cells with the learned potential PET-MAD, 64 runs (164 atoms): 2,354 to 4,982 s each on 4 vCPUs (AMD EPYC, Intel Xeon).", "r²SCAN relaxation in VASP, 128 runs (164 atoms): 1,077 to 14,718 s each on 16 vCPUs (AMD EPYC, Intel Xeon).", "HSE06 single point in VASP, 4 runs (164 atoms): 1,086 to 1,858 s each on 16 vCPUs (AMD EPYC)."]}